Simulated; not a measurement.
{"formula": "Hf2Pd2GaSb", "space_group": "I-42d", "property": "piezoelectric response", "method": {"name": "r²SCAN, from the Berry phases and stresses of strained cells, the Born charges and the vibrations at Γ, at 0 K", "program": "dft", "known_error": "In our tests of r²SCAN on three crystals like wurtzite, d₃₃ was 2 to 20% from the measured one, and a soft crystal's coefficients, or those whose electrons' and atoms' parts largely cancel, can be much further off."}, "notes": ["The coefficients are the independent ones of one domain, in Voigt's notation, with x along a and y in the plane of a and b. e is for a held strain, and d for a free crystal. Both change sign in the inverted crystal.", "The values leave out spin–orbit coupling.", "The remaining notes are on the crystal's structure and ground state.", "In an intermetallic compound, boride, carbide or silicide of a transition metal, the gap in r²SCAN can be too wide as well as too narrow."], "values": {"largest_longitudinal_e_C_per_m2": 0.37, "largest_longitudinal_d_pC_per_N": 2.5, "largest_shear_d_pC_per_N": 4.6, "size_of_hydrostatic_d_pC_per_N": 0.0, "largest_longitudinal_g_mV_m_per_N": 13.0, "largest_thickness_coupling_k2_percent": 0.3, "largest_shear_thickness_coupling_k2_percent": 0.8, "largest_clamped_film_e31f_C_per_m2": 0.34, "largest_harvesting_figure_GPa": 0.6, "e_C_per_m2": {"e14": -0.34, "e36": -0.29}, "d_pC_per_N": {"d14": -4.6, "d36": -4.0}, "elastic_constants_GPa": {"C11": 196, "C12": 109, "C13": 107, "C33": 194, "C44": 73.8, "C66": 73.7}}, "structure": {"cell": {"a": 6.235, "c": 12.431}, "sites": [["Hf", "8c", 0, 0, 0.2435], ["Pd", "8d", 0.2469, 0.25, 0.125], ["Ga", "4a", 0, 0, 0], ["Sb", "4b", 0, 0, 0.5]], "relaxed_in": "r²SCAN", "starting_structure": "a calculated one from the Open Quantum Materials Database"}, "ground_state": {"method": "r²SCAN", "program": "dft", "energy_above_hull_meV_per_atom": 0, "magnetic_order": "none"}, "notes_on_the_results": {"notes": ["The longitudinal e is largest in size along (x, y, z) = (0.58, 0.58, 0.58), at −0.37 C/m². Of that, +0.01 comes from the electrons with the atoms held, and −0.38 from the atoms' shifts, to which the vibration at 157 cm⁻¹ (44% Ga, 40% Hf and 13% Sb, by kinetic energy) gives −0.22.", "A plate's most nearly longitudinal thickness vibration has a coupling k² of up to 0.3%, with the plate's normal along (x, y, z) = (0.58, 0.58, 0.58). Along it, the static permittivity with the cell held is 21.9, and the stiffness against stretching is 235 GPa. A shear thickness vibration's k² is up to 0.8%, with the normal along the lattice's [110]. Its motion is along (x, y, z) = (0.00, 0.00, 1.00), with an e of 0.34 C/m² in size and a stiffness at zero field of 73.8 GPa. The static permittivity along that normal is 21.8.", "In a film that its substrate holds in the plane, the transverse coefficient e₃₁,f, which is the charge on its faces for a stretch in the plane, is up to 0.34 C/m² in size, with the film's normal along (x, y, z) = (0.59, 0.59, 0.56). With that normal, e₃₁,f is +0.34 C/m² for a stretch along (x, y, z) = (−0.39, −0.39, 0.83), against +0.31 for one across that. Of the +0.34, −0.01 comes from the electrons with the atoms held, and +0.35 from the atoms' shifts, to which the vibration at 157 cm⁻¹ (44% Ga, 40% Hf and 13% Sb, by kinetic energy) gives +0.28. The harvesting figure e₃₁,f²/ε is up to 0.60 GPa, with the normal along (x, y, z) = (0.54, 0.64, 0.55), where the film's relative permittivity is 22.0.", "In size, the largest longitudinal d is 2.5 pC/N, along (x, y, z) = (0.58, 0.58, 0.58). The largest voltage coefficient g of a plate with electrodes on its faces, which is d over the free crystal's permittivity, both along its normal, is 13.0 mV m/N, along (x, y, z) = (0.58, 0.58, 0.58). The largest shear coefficient of any cut is 4.6 pC/N in size, with the field along a, and the shear in the plane normal to the field. The crystal isn't polar, so an equal pressure on all sides gives no polarisation."]}, "run_times": {"this_property": ["r²SCAN DFPT Γ-point phonons, permittivity and Born charges with their ground state (12 atoms, 147 k-points, 9×9×9 k-mesh for the density and further k-points of its own for the field's response): 4.3 min on 16 vCPUs (Intel Xeon).", "r²SCAN single point with Berry-phase polarisation (12 atoms, 8×8×8 k-mesh): 2.0 min on 4 vCPUs (Intel Xeon).", "r²SCAN single point with Berry-phase polarisation, 4 runs (12 atoms, 8×8×8 k-mesh): 28 to 69 s each on 16 vCPUs, summing to 3.4 min.", "Together these used 2.2 vCPU-hours."]}}